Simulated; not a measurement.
{"formula": "PdSbSe4", "space_group": "C2/m", "property": "Bader charges", "method": {"name": "r²SCAN+rVV10, with Bader's analysis of the density", "program": "our DFT code", "known_error": "In our tests on over 100 crystals, our DFT code's and VASP's mean charges of an element differed by 0.01 e in the median, and by about 0.3 e at most, in perchlorates, where our DFT code's match a calculation with all the electrons."}, "notes": ["Sites are numbered by element in the order of the structure's list, and are given only where an element's atoms differ by 0.05 e or more.", "A Bader charge is not an oxidation state: in a salt it's usually smaller, and in an alloy it also counts how the atoms share the space.", "Our own script averages the atoms' charges, and gives any maximum of the density on a bond between two like atoms of a non-metal or metalloid to those atoms.", "Electrons between the atoms, as in an electride, count as an atom's unless the density has a maximum there.", "The values leave out spin–orbit coupling."], "structure": {"cell": {"a": 11.895, "b": 3.764, "c": 6.441, "beta": 100.46}, "sites": [["Pd", "2a", 0, 0, 0], ["Sb", "2d", 0, 0.5, 0.5], ["Se", "4i", 0.1333, 0, 0.3523], ["Se", "4i", 0.3761, 0, 0.1004]], "relaxed_in": "r²SCAN+rVV10", "starting_structure": "a calculated one from the Alexandria database"}, "values": {"mean_charges_e": {"Pd": 0.32, "Sb": 1.13, "Se": -0.36}, "charges_of_unlike_sites_e": {"Se1": -0.42, "Se2": -0.3}, "mean_basin_volumes_Å3": {"Pd": 15.5, "Sb": 19.0, "Se": 26.8}}, "ground_state": {"method": "r²SCAN+rVV10", "program": "our DFT code", "energy_above_hull_meV_per_atom": 48, "magnetic_order": "none"}, "run_times": {"this_property": ["Our DFT code, r²SCAN+rVV10 single point with Bader charges (6 atoms, 756 k-points): 12 s on 16 vCPUs (AMD EPYC)."]}}